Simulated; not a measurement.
{"formula": "ZrO2", "space_group": "Pca2_1", "property": "point defect", "of": {"defect": "interstitial Mn"}, "method": {"name": "r²SCAN supercell at one k-point, searched from several starting structures in PBEsol, corrected for its size, and set against HSE06's band edges, with the energies of the states that are stable or nearly so from a larger supercell of 192 atoms", "program": "VASP 6.6.1, with our DFT code for the band edges and the permittivity, and pydefect 0.10.1 for the correction", "known_error": "Twenty-nine levels of Ti to Cu, nearly all in tetrahedral semiconductors, were 0.2 eV from measured ones on average, but both in gaps of over 3.5 eV were 0.8 too high; formation energies were 0.5 eV off for Schottky and Frenkel pairs, nearly all in halides, and a like calculation of neutral oxygen vacancies was 0.8 eV off; those tests had no larger supercell."}, "notes": ["Charges from +5 to −3 were calculated, in a supercell of 96 atoms whose images lie 10.6 Å apart. There, at one mean-value k-point, away from Γ, VASP relaxed 62 defect structures with PBEsol, and then, with r²SCAN, the best at each charge that the defect held. A relaxation stops, often at its first step in the second functional, once it is predicted to gain under 4 meV more in the first or 8 meV in the second, and that gain is counted. One that runs out of steps may have up to 50 meV left. The size correction (after Kumagai and Oba) uses a static permittivity of 22 to 28 by axis.", "The remaining notes are on the crystal's structure and ground state.", "The gap in r²SCAN is typically 20 to 30% too narrow, by our tests."], "values": {"host_band_gap_eV": 5.5, "stable_charges": null, "transition_levels": [{"charges": "+4/+3", "above_valence_band_eV": null, "below_conduction_band_eV": null}, {"charges": "+3/+2", "above_valence_band_eV": 2.61, "below_conduction_band_eV": 2.88}, {"charges": "+2/+1", "above_valence_band_eV": 3.35, "below_conduction_band_eV": 2.14}, {"charges": "+1/0", "above_valence_band_eV": 4.07, "below_conduction_band_eV": 1.43}, {"charges": "0/-1", "above_valence_band_eV": 4.21, "below_conduction_band_eV": 1.28}, {"charges": "-1/-2", "above_valence_band_eV": 4.99, "below_conduction_band_eV": 0.5}], "formation_energy_with_fermi_level_at_valence_band_top_eV": {"+4": null, "+3": -5.82, "+2": -3.2, "+1": 0.15, "0": 4.21, "-1": 8.43, "-2": 13.42}, "formation_energy_with_fermi_level_in_mid_gap_eV": 2.29, "growth_for_these_energies": {"favours_the_defect": "most", "chemical_potentials_from_elements_at_0_K_eV": {"Mn": 0.0}, "in_equilibrium_with": ["elemental Mn"]}, "unpaired_electrons": {"+4": 3, "+3": null, "+2": null, "+1": 2, "0": null, "-1": 0, "-2": 1}}, "structure": {"cell": {"a": 5.287, "b": 5.073, "c": 5.098}, "sites": [["Zr", "4a", 0.0306, 0.2336, 0], ["O", "4a", 0.1342, 0.4323, 0.3582], ["O", "4a", 0.2294, 0.9637, 0.7512]], "relaxed_in": "r²SCAN", "starting_structure": "a calculated one from the Materials Project"}, "ground_state": {"method": "r²SCAN", "program": "our DFT code", "energy_above_hull_meV_per_atom": 17, "magnetic_order": "none"}, "notes_on_the_results": {"notes": ["Aligned by the mean electrostatic potential, HSE06's valence-band top lies 0.73 eV below r²SCAN's, and its conduction-band bottom 0.38 eV above r²SCAN's, whose gap is 4.39 eV with the supercell's settings. Unless it is said below, a deep level stays put while those edges move, so its depth changes by that edge's shift.", "With r²SCAN, VASP also relaxed the states that are stable or nearly so in a larger supercell, of 192 atoms whose images lie 14.4 Å apart, and corrected them likewise. That changed their energies by +0.55 eV at +5, +0.27 eV at +3, +0.11 eV at +2, 0.00 eV at +1, 0.00 eV at 0, −0.01 eV at −1 and −0.02 eV at −2. The results include those changes, while the structures, the relaxation that follows a capture and the energy of any state that wasn't run there are the first cell's. Counting from the valence-band top, the first cell alone gave (+5/+4) at 0.47 eV; (+4/+3) at 2.27 eV; (+3/+2) at 2.77 eV; (+2/+1) at 3.46 eV; (+1/0) at 4.07 eV; (0/−1) at 4.23 eV; (−1/−2) at 5.00 eV. Not all of that is settled. A still larger cell might move (+5/+4), (+4/+3), (+3/+2), (+2/+1) and the formation energy by up to as much again, either way.", "Not every state passed its checks in the larger supercell: at a charge of +4, not every run there finished and came to rest; at a charge of −3, a carrier that was held in the first cell didn't stay localised there. So that cell gives no settled energy at a charge of +4 or −3. Any figure for those charges is only rough, and takes its change from the nearest states that passed, as +0.41 eV at +4 and −0.02 eV at −3. That leaves the list of stable charges and the levels (+5/+4) and (+4/+3) unsettled.", "The structure changes from the first supercell to the larger, by about 0.3 Å at a charge of +5. So the energy at such a charge is that of the new form, while any structure that is described for it is the first cell's, which a larger crystal may not have.", "At so high a charge as +5 and +3, a cell of twice the volume isn't known to be more accurate than the first, so what rests on its change there is less sure.", "At a charge of +3, with two unpaired electrons and 91% of the atoms' spin on one Mn, it has 6 O at 1.89 to 1.99 Å, and one O atom has moved 0.8 Å towards it. At a charge of +2, with one unpaired electron and 87% of the atoms' spin on one Mn, it has 6 O at 1.89 to 2.08 Å. At a charge of +4, with three unpaired electrons and 92% of the atoms' spin on one Mn, it has 6 O at 1.84 to 1.92 Å, and one O atom has moved 0.8 Å towards it. At a charge of +1, with two unpaired electrons and 86% of the atoms' spin on one Mn, it has 5 O at 1.91 to 2.15 Å. At a charge of +5, with two unpaired electrons and 72% of the atoms' spin on one Mn, it has 6 O at 1.85 to 1.92 Å, and one O atom has moved 0.8 Å towards it.", "No figures are given for its capture of an electron at a charge of +3, since this study doesn't settle them.", "Where Mn has a partly filled d or f shell, its levels are less sure, since r²SCAN misplaces such a shell. The spin isn't settled, since in the first supercell, with four unpaired electrons the charge of +5 lies only about 0.02 eV higher than with two; and with four unpaired electrons the charge of +3 lies only about 0.07 eV higher than with two; and with three unpaired electrons the charge of +2 lies only about 0.07 eV higher than with one; and with three unpaired electrons the charge of 0 lies only about 0.11 eV higher than with one. At a charge of −3 a state with two unpaired electrons lay lowest in PBEsol, but had some of its charge in a band. So the one that was kept, with no unpaired electrons, may be an excited state, and that charge more stable than it seems. At a charge of +5 the correction for the cell's size is 2.1 eV. It takes the charge as a point, and hasn't been tested here at so high a charge, so what rests on that state is less sure than usual.", "This method gives each carrier all of its band edge's move from r²SCAN to HSE06, or none of it, though a carrier may really take a part. Carriers that several atoms near the defect share, or that spread widely only in the larger supercell, are given none, which may leave the calculated state too low at a charge of +5 and −3. So the energy at a charge of −3 turns on that, and isn't settled.", "At a charge of +5, but for the move of the valence-band top to HSE06's, holes are bound hardly more deeply than in the perfect crystal, if at all, and may lie on the host. So that charge isn't counted. Whether a charge more positive than +4 is stable isn't known, since that turns on an energy that this method can't give.", "These numbers aren't settled, and are only for information. The charges that came out stable are +5, +4, +3, +2, +1, 0, −1 and −2. With the Fermi level at the valence-band top, the formation energy came out at −8.27 eV at a charge of +5, −7.94 eV at +4 and 19.19 eV at −3. Counted from the valence-band top, the runs put the level (+5/+4) at 0.33 eV and the level (+4/+3) at 2.13 eV.", "With the Fermi level less than 1.94 eV above the valence-band top its energy is below zero, so it would form until it had pushed the Fermi level back.", "The charge 0 is stable by only 0.07 eV, which is within this method's error, so it may not be stable at all. Its structure at a charge of 0, −1 and −2 isn't described here, and may differ by bonds that are broken or made. Only its likeliest places were calculated, so a lower one may have been missed. Only the nearest neighbours are listed, so longer bonds may be left out. HSE06 often makes so wide a gap too narrow, by a few tenths of an eV or, in the widest, by over 2 eV, so levels may lie further from one edge or both than is given, and one just inside the true gap may be missed. The edges' error also passes into the formation energies of charged states, and of those with a shallow or localised carrier.", "The remaining notes are on the crystal's structure and ground state.", "The crystal lies 17 meV per atom above another structure of this formula, a measured one (COD 2300296) in space group P2_1/c."]}, "run_times": {"this_property": ["Our DFT code, r²SCAN single point (12 atoms, 72 k-points): 4 s on 4 vCPUs (AMD EPYC).", "Our DFT code, HSE06 single point with band energies (12 atoms, 36 k-points, bands at 8 k-points): 55 s on 16 vCPUs (Intel Xeon).", "Our DFT code, r²SCAN single point with band energies (12 atoms, 128 k-points, bands at 4 k-points): 6 s on 4 vCPUs (AMD EPYC).", "Our DFT code, r²SCAN DFPT Γ-point phonons, permittivity and Born charges with their ground state (12 atoms, 72 k-points, further k-points of its own for the field's response): 13 s on 16 vCPUs (AMD EPYC).", "pydefect, finite-size charge corrections, 83 runs: 2 to 5 s each on 4 vCPUs (AMD EPYC), summing to 3.3 min.", "Its runs, timed or not, include those on the perfect crystal, and any on an element, but not those behind its hull of competing phases."]}}